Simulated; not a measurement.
{"formula": "CaMo(PO4)2", "space_group": "C2/m", "property": "electric field gradients and quadrupole couplings", "method": {"name": "r²SCAN+U (U = 2.7 eV on Mo)", "program": "dft", "known_error": "In our tests on 74 crystals, none a known magnet or with a U, 83 quadrupole couplings lay typically 10% from the measured ones, but small ones can be far off, and in four salts with nearly degenerate d orbitals Fe's Mössbauer splittings were mostly 1.6 to 3 times too large."}, "notes": ["The gradients are for atoms at rest. Vzz is the tensor's principal value of largest size. A coupling is the size of eQVzz/h, for the isotope's tabulated quadrupole moment Q (Stone, IAEA, INDC(NDS)-0833, 2021). A site's number counts its element's sites in the structure's order.", "The gradients are those of the magnetic state, whose order, uneven filling of the orbitals or slight distortion can give a site a gradient or an asymmetry that the structure's symmetry forbids. Where it makes a site's atoms differ, the largest is given. An NQR line leaves out the hyperfine field of that order, which would split it.", "The remaining notes are on the crystal's structure and ground state.", "The gap in r²SCAN+U may be too narrow, but a U on Mo or W can also open a gap in a crystal that is really a metal.", "r²SCAN+U can choose the wrong magnetic order, or give one to a crystal that really has none."], "caution": "The crystal's structure or ground state is in some doubt; see the notes after the results.", "values": {"sites": {"Ca": {"Vzz_1e21_V_per_m2": -4.05, "asymmetry": 0.73, "isotope": "43Ca", "quadrupole_coupling_size_MHz": 3.99, "highest_NQR_line_MHz": 0.806}, "Mo": {"Vzz_1e21_V_per_m2": 15.5, "asymmetry": 0.54, "isotope": "95Mo", "quadrupole_coupling_size_MHz": 8.27, "highest_NQR_line_MHz": 2.36}, "P": {"Vzz_1e21_V_per_m2": -3.29, "asymmetry": 0.37}, "O1": {"Vzz_1e21_V_per_m2": 9.06, "asymmetry": 0.16, "Vzz_axis": "towards a neighbouring P", "isotope": "17O", "quadrupole_coupling_size_MHz": 5.61, "highest_NQR_line_MHz": 1.67}, "O2": {"Vzz_1e21_V_per_m2": 7.79, "asymmetry": 0.31, "Vzz_axis": "towards a neighbouring P", "isotope": "17O", "quadrupole_coupling_size_MHz": 4.82, "highest_NQR_line_MHz": 1.42}, "O3": {"Vzz_1e21_V_per_m2": 9.63, "asymmetry": 0.4, "Vzz_axis": "at 12° to its shortest bond (to P)", "isotope": "17O", "quadrupole_coupling_size_MHz": 5.96, "highest_NQR_line_MHz": 1.74}}}, "structure": {"cell": {"a": 7.965, "b": 5.324, "c": 7.108, "beta": 91.97}, "sites": [["Ca", "2a", 0, 0, 0], ["Mo", "2c", 0, 0, 0.5], ["P", "4i", 0.3632, 0, 0.7308], ["O", "4i", 0.2425, 0, 0.5548], ["O", "4i", 0.281, 0, 0.9169], ["O", "8j", 0.0267, 0.2601, 0.2862]], "relaxed_in": "r²SCAN+U (U = 2.7 eV on Mo)", "starting_structure": "a calculated one from the Open Quantum Materials Database"}, "ground_state": {"method": "r²SCAN+U", "program": "dft", "energy_above_hull_meV_per_atom": 5, "magnetic_order": "antiferromagnetic"}, "notes_on_the_results": {"notes": ["By Löwdin's projections, O1's p orbital along the axis of Vzz holds 1.54 electrons, and the two across it 1.75 each on average; O2's p orbital along the axis of Vzz holds 1.57 electrons, and the two across it 1.76 each on average; O3's p orbital along the axis of Vzz holds 1.54 electrons, and the two across it 1.77 each on average. These counts move charge from anions to cations, so they compare only between sites with like neighbours, and to about 0.03 electron. In our tests such counts followed large changes of a gradient, but not always those of about 10%.", "The remaining notes are on the crystal's structure and ground state.", "The electrons with a U may settle in several states, and this is the lowest that a search found in this cell."]}, "run_times": {"this_property": ["r²SCAN+U single point with electric field gradients (24 atoms, 144 k-points, spin-polarised): 29 s on 16 vCPUs (AMD EPYC).", "r²SCAN+U single point (24 atoms, 144 k-points, spin-polarised): 48 s on 16 vCPUs (AMD EPYC).", "Together these used 21 vCPU-minutes."]}}